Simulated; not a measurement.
{"formula": "Fe(SO4)F", "space_group": "C2/c", "property": "band gap", "method": {"name": "HSE06, without phonons or spin–orbit coupling", "program": "dft", "known_error": "In our tests on 44 magnetic insulators of 3d metals, HSE06 missed the measured gap, mostly an edge of absorption, by 0.7 eV on average, and was usually too wide."}, "notes": ["Whether the gap is direct is judged in the zone of the magnetic cell, which is twice as large as the crystal's primitive cell and folds its bands.", "Excitations within a partly filled d shell can absorb light far below this gap.", "The remaining notes are on the crystal's structure and ground state.", "r²SCAN+U can choose the wrong magnetic order, or give one to a crystal that really has none."], "structure": {"cell": {"a": 7.345, "b": 7.091, "c": 7.334, "beta": 119.65}, "sites": [["Fe", "4c", 0.25, 0.25, 0], ["S", "4e", 0, 0.1352, 0.25], ["O", "8f", 0.0976, 0.2592, 0.162], ["O", "8f", 0.1615, 0.0174, 0.4187], ["F", "4e", 0, 0.6665, 0.25]], "relaxed_in": "r²SCAN+U (U = 2.5 eV on Fe)", "starting_structure": "a calculated one from the Materials Project"}, "values": {"band_gap_eV": 3.87, "gap_type": "indirect, but nearly direct", "least_direct_gap_eV": 3.89, "sizes_of_the_largest_moments_within_atomic_spheres_μB": {"Fe": 4.09}}, "measured": ["Measured: ordered moment 4.32 μB (for Fe, at 2 K, by neutron diffraction).", "Measured: ordered moment 4.32 μB (for Fe, 2 K, neutron powder diffraction)."], "ground_state": {"method": "r²SCAN+U", "program": "dft", "energy_above_hull_meV_per_atom": 0, "band_gap_eV": 2.73, "magnetic_order": "antiferromagnetic"}, "run_times": {"this_property": ["HSE06 single point with band energies (28 atoms, 3×3×3 k-mesh, bands at 5 k-points, spin-polarised): 4.6 min on 16 vCPUs (AMD EPYC)."]}}